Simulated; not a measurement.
{"formula": "BiOCl", "space_group": "P4/nmm", "property": "the gap in a hybrid made for molecules, with unscreened exchange at long range", "method": {"name": "a long-range corrected hybrid, starting from the crystal as relaxed in r²SCAN+rVV10", "program": "dft", "settings": {"hybrid": "LC-wPBE"}, "run_in": "LC-ωPBE", "as_run": ["The DFT code calculated the crystal as relaxed in r²SCAN+rVV10, with no atom moved, in LC-ωPBE, which has no exact exchange at short range and 100% at long range, on PBE."], "in_general": "CAM-B3LYP (Yanai et al., 2004) and LC-ωPBE (Vydrov and Scuseria, 2006) lack a crystal's screening. Spin–orbit coupling and zero-point motion are left out. Allowing for those, in our tests CAM-B3LYP's gaps were 1 to 3 eV too wide in semiconductors and main-group oxides, and LC-ωPBE's 4 to 5, reaching 5 and 7 with partly filled d shells. CAM-B3LYP was within about 1 eV in alkali halides and alkaline-earth fluorides. The DFT code gives the levels and the moments. Our own scripts find the band edges, taking levels between the k-mesh's points from a like hybrid of shorter range.", "caveats": ["Spin–orbit coupling, which is left out, may narrow this gap. In our tests on 266 insulators with bismuth, pooled over methods from PBE and r²SCAN to hybrids and G₀W₀, it took 0.45 eV off the gap in the median, and up to 1.7."]}, "notes": ["The DFT code calculated the crystal as relaxed in r²SCAN+rVV10, with no atom moved, in LC-ωPBE, which has no exact exchange at short range and 100% at long range, on PBE."], "values": {"band_gap_by_LC-ωPBE_in_eV": 8.33}, "structure": {"origin_choice": 2, "cell": {"a": 3.887, "c": 7.377}, "sites": [["Bi", "2c", 0.25, 0.25, 0.17], ["O", "2a", 0.75, 0.25, 0], ["Cl", "2c", 0.25, 0.25, 0.6492]], "relaxed_in": "r²SCAN+rVV10", "starting_structure": "a measured one from the Crystallography Open Database"}, "notes_on_the_results": {"notes": ["Band gap (LC-ωPBE): 8.33 eV, indirect, from a point near k = (0.41, 0, 0.48) to Z. The least direct gap is 9.06 eV, at Z. Spin–orbit coupling, which is left out, may narrow this gap. In our tests on 266 insulators with bismuth, pooled over methods from PBE and r²SCAN to hybrids and G₀W₀, it took 0.45 eV off the gap in the median, and up to 1.7. r²SCAN+rVV10's own gap is 2.98 eV, and its least direct gap is 3.42 eV. Here k is in the reciprocal axes of the conventional cell."]}, "run_times": {"this_calculation": ["LC-ωPBE single point (6 atoms, 72 k-points): 8 s on 16 vCPUs (AMD EPYC).", "The DFT code, double-range-separated hybrid single point with band energies (6 atoms, 72 k-points, bands at 4 k-points): 17 s on 16 vCPUs (AMD EPYC).", "Together these used 6.7 vCPU-minutes."]}}